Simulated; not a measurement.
{"subject": "Segregation of C as an interstitial to the coincidence interface of tetragonal MoSi2(110) with Ti-terminated TiN(111)", "series": ["Guests as interstitials at the coincidence interface of tetragonal MoSi2(110) with Ti-terminated TiN(111), in which the guest changes", "C as an interstitial at the interfaces of MoSi2 (C11b), in which the other material or the faces that meet changes"], "method": "Plane-wave PAW r²SCAN, at a cutoff of 510 eV, with no spin–orbit coupling, zero-point energy or entropy. The periodic cell has 135 sites and one guest for every 0.71 nm² of the interface, 9.0 Å from its images. Its size is fixed, and its second interface, whose atoms are held, is 13.6 Å away across the MoSi2. The learned potential PET-MAD proposed forms at the interface from 66 starts. r²SCAN relaxed 6 of those forms, mostly the likeliest to be lowest. The perfect crystal, in a cell of 81 sites, was searched likewise. Throughout, the perfect crystal included, the guest is an added atom. It may prefer another sort of site, which isn't compared here. A guest beside a vacancy wasn't tried, and a large one may lie lower there. Nor was it tried on the sites of the TiN or inside that, where it may lie lower. Relaxations ran to 0.015 eV/Å, looser than the program's default, on 6 k-points with a Gaussian smearing of 0.25 eV. Each energy is a single point on 35 k-points, at a smearing of 0.15 eV, with a search for lower electronic states, extrapolated to no smearing. In those the program solves a few k-points and interpolates to the rest, which isn't its default, and the search's trials take a coarser mesh. The other cells' meshes are about as dense. The other methods are such single points on r²SCAN's lowest structures, scaled to their own volume of MoSi2: PBEsol (480 eV, lengths × 0.9978) and RPBE (480 eV, lengths × 1.0101). Neighbours are an element's atoms up to 1.25 times as far as its nearest. A segregation energy is a form's energy less that of the guest's lowest form in the perfect crystal, so a negative one means that the interface binds it. The perfect crystal's two low forms were also relaxed in r²SCAN in a cell of 432 sites, where that method puts the other one lower. That changes its lowest energy by -0.12 eV in r²SCAN, -0.04 eV in PBEsol and -0.03 eV in RPBE, and the segregation energies count from there. Whether the guest would dissolve or precipitate isn't tested.", "known_errors": "In our tests on 6 cases at interfaces, twice the area moved the lowest segregation energy by 0.04 eV on average (8% of the mean size, and at most 0.11 eV), and the change in the work of separation by 0.07 eV on average (8% of the mean size, and at most 0.18 eV). Harder searches on other potentials found a form over 0.05 eV lower, in the bulk or at the interface, in none of 20 random cases, and on the faces in 4 of 20. None of those tests had a compound wire or SiO2. An added guest in a conducting compound has many forms. In MoSi2 and WSi2 a defect's energy can converge slowly with the cell's size. So a weak binding's sign may differ at a lower coverage. ", "lab_check": "Too few measurements could be compared to pass or fail our segregation energies at interfaces. Against the only one, a loosely measured enthalpy at Al's interface with Al₂O₃, r²SCAN bound the guest too weakly, by 57% of the measured size.", "clean_interface": {"method": "r²SCAN", "surface_cells_of_wire_and_partner": [4, 9], "angle_between_their_shortest_lattice_vectors_deg": 0.1, "wire_strain_percent": 0, "partner_principal_strains_percent": [0.9, 0.6], "wire_thickness_A": 13.6, "partner_thickness_A": 9.6, "wire_atoms_in_a_full_layer": 12, "wire_atoms_added_at_the_interface": 0, "wires_outer_layers": [{"atoms": 12, "spacing_from_the_partners_first_layer_A": 2.34}], "pairs_across_the_interface": {"Mo-N": {"shortest_A": 3.6}, "Mo-Ti": {"shortest_A": 2.52, "within_3.77_A": {"pairs_per_nm2": 24.0, "mean_A": 3.26}}, "Si-N": {"shortest_A": 3.49}, "Si-Ti": {"shortest_A": 2.47, "within_3.25_A": {"pairs_per_nm2": 19.8, "mean_A": 2.66}}}, "work_of_separation_J_m2": 4.33, "work_of_parting_one_layer_within_the_wire_J_m2": 3.93, "found_by": "learned potentials' searches over translations and the number of the wire's formula units, with the lowest forms relaxed in r²SCAN. The orientation and termination were chosen, and the interface was kept sharp."}, "in_the_perfect_crystal": [{"form": "interstitial", "r²SCAN": {"nearest_site_of_the_clean_cell_A": 1.62, "guest_to_neighbours_A": {"Si": [1.84, 1.84, 1.95], "Mo": [2.03, 2.19]}, "guest_Voronoi_volume_A3": 8.4, "largest_move_of_the_host_A": 0.23, "guest_Bader_charge_e": -2.57}}, {"form": "interstitial", "r²SCAN": {"nearest_site_of_the_clean_cell_A": 1.29, "guest_to_neighbours_A": {"Si": [1.7, 1.7], "Mo": [2.23, 2.23, 2.3, 2.3]}, "guest_Voronoi_volume_A3": 8.8, "largest_move_of_the_host_A": 0.42, "guest_Bader_charge_e": -2.6, "above_the_lowest_eV": 0.05}}], "at_the_interface": [{"form": "interstitial, 0.2 Å from the plane", "such_places_per_nm2": 2.82, "r²SCAN": {"nearest_site_of_the_clean_cell_A": 1.32, "guest_to_neighbours_A": {"Si": [1.83, 1.91], "Ti": [2.1, 2.27, 2.33], "Mo": [2.46, 2.47]}, "guest_Voronoi_volume_A3": 9.4, "largest_move_of_the_host_A": 0.52, "guest_Bader_charge_e": -2.49, "segregation_energy_eV": -3.68}}, {"form": "interstitial, 0.3 Å from the plane", "such_places_per_nm2": 2.82, "r²SCAN": {"nearest_site_of_the_clean_cell_A": 1.39, "guest_to_neighbours_A": {"Si": [1.83, 1.89], "Ti": [2.08, 2.31, 2.35], "Mo": [2.43, 2.46]}, "guest_Voronoi_volume_A3": 9.3, "largest_move_of_the_host_A": 0.45, "guest_Bader_charge_e": -2.48, "segregation_energy_eV": -3.47}}, {"form": "interstitial, on the plane", "such_places_per_nm2": 1.41, "r²SCAN": {"nearest_site_of_the_clean_cell_A": 1.38, "guest_to_neighbours_A": {"Si": [1.84, 1.99], "Ti": [2.03, 2.23, 2.24], "Mo": [2.47, 2.48]}, "guest_Voronoi_volume_A3": 9.3, "largest_move_of_the_host_A": 0.46, "guest_Bader_charge_e": -2.41, "segregation_energy_eV": -3.3}}, {"form": "interstitial, on the plane", "such_places_per_nm2": 2.82, "r²SCAN": {"nearest_site_of_the_clean_cell_A": 1.59, "guest_to_neighbours_A": {"Si": [1.84, 2.22], "Ti": [2.03, 2.03, 2.27], "Mo": [2.1]}, "guest_Voronoi_volume_A3": 9.1, "largest_move_of_the_host_A": 0.25, "guest_Bader_charge_e": -2.17, "segregation_energy_eV": -3.12}}, {"form": "interstitial, on the plane", "such_places_per_nm2": 2.82, "r²SCAN": {"nearest_site_of_the_clean_cell_A": 1.71, "guest_to_neighbours_A": {"Ti": [1.92, 2.15, 2.16], "Si": [1.92], "Mo": [1.97]}, "guest_Voronoi_volume_A3": 9.2, "largest_move_of_the_host_A": 0.27, "guest_Bader_charge_e": -1.98, "segregation_energy_eV": -3.09}}, {"form": "interstitial, 0.2 Å from the plane", "such_places_per_nm2": 1.41, "r²SCAN": {"nearest_site_of_the_clean_cell_A": 1.46, "guest_to_neighbours_A": {"Si": [1.84, 1.94], "Ti": [2.01, 2.27, 2.27], "Mo": [2.46, 2.46]}, "guest_Voronoi_volume_A3": 9.1, "largest_move_of_the_host_A": 0.38, "guest_Bader_charge_e": -2.42, "segregation_energy_eV": -2.97}}], "lowest_form": {"segregation_energy_eV": {"r²SCAN": -3.68, "PBEsol": -3.47, "RPBE": -3.31}, "agreement": "The methods agree on the sign. In r²SCAN, PBEsol and RPBE the interface binds the guest. They span 0.37 eV, or 10% of the largest."}, "cohesion": {"method": "The cell is parted between its two materials by 13 Å of vacuum, with a dipole correction, and relaxed. The change in the work of separation is the guest's energy on the faces less that in its lowest form at the interface (Rice and Wang's measure), so a positive one strengthens it and a negative one embrittles it. This is ideal brittle parting, with no plasticity, and it matters only as far as the guest gathers there. r²SCAN relaxed 4 of the potential's forms on the faces. The two materials stay joined at the cell's second interface.", "lab_check": "This sort missed its lab check, of the sign of a guest's effect on adhesion. With the guest in the lowest form that counted on either face, r²SCAN (in some cases r²SCAN+rVV10) had the right sign in 12 of 13 cases where it lowers a measured adhesion, and in 6 of 11 where it raises one (3 of 11 before we found values on oxides' faces unsound, and stopped counting them). With the guest kept on the wire's face those were 9 of 13 and 9 of 11. Most of the measurements are loose, and a bare face can be far more reactive than a real one.", "doubts": ["Some of these results are doubtful; see the notes after them."], "with_the_guest_on_the_face_of_the_wire": {"form": "added, 0.9 Å beyond the outermost plane of the face of MoSi2", "r²SCAN": {"guest_to_neighbours_A": {"Si": [1.78, 1.78], "Mo": [2.38, 2.38]}, "largest_move_of_the_host_A": 0.27, "guest_Bader_charge_e": -2.28, "change_in_work_function_eV": 0.48, "segregation_energy_eV": -4.21}, "change_in_work_of_separation_eV_per_guest": {"r²SCAN": -0.54, "PBEsol": -0.34, "RPBE": -0.56}, "at_this_coverage": {"r²SCAN": {"J_m2": -0.12, "percent_of_the_clean_work": -2.8}}, "agreement": "The methods agree on the sign. In r²SCAN, PBEsol and RPBE it lowers the work of this parting, which isn't the easiest. They span 0.22 eV, or 39% of the largest."}, "with_the_guest_on_the_face_of_the_other_material": {"form": "added, 1.2 Å beyond the outermost plane of the face of TiN", "r²SCAN": {"guest_to_neighbours_A": {"Ti": [1.98, 1.98, 1.98]}, "largest_move_of_the_host_A": 0.13, "guest_Bader_charge_e": -1.56, "change_in_work_function_eV": 0.27, "segregation_energy_eV": -4.44}, "change_in_work_of_separation_eV_per_guest": {"r²SCAN": -0.76, "PBEsol": -0.61, "RPBE": -0.87}, "at_this_coverage": {"r²SCAN": {"J_m2": -0.17, "percent_of_the_clean_work": -4.0}}, "agreement": "The methods agree on the sign. In r²SCAN, PBEsol and RPBE it lowers the work of separation of the interface. They span 0.26 eV, or 30% of the largest."}, "notes_on_the_results": {"doubts": ["In r²SCAN, PBEsol and RPBE, on the faces, the cell without the guest is magnetic, and the guest can change its moments.", "The clean MoSi2 parts more easily within itself, so this isn't where the joint would break, and its own atoms may also gain by staying on the other face."]}}, "structure": {"about": "The lowest form at the interface, relaxed in r²SCAN, in Å, from the guest outwards. The interface is normal to z.", "cell": [[9.035, 0.0, 0.0], [4.496, 7.837, 0.0], [1.122, 0.65, 23.159]], "atoms": "C 0.00 0.00 0.00; Si 0.13 -1.46 -1.10; Si -0.09 1.51 -1.18; Ti 0.07 1.58 1.39; Ti -1.44 -1.04 1.42; Ti 1.53 -1.04 1.42; Mo -2.23 0.09 -1.02; Mo 2.26 0.05 -1.00; N -1.47 0.69 2.56; N 1.55 0.68 2.56; N 0.05 -1.90 2.58; Si -2.24 -2.48 -0.84; Si 1.17 -0.57 -3.23; Si 2.34 -2.51 -0.81; Si -1.14 0.73 -3.26; Si 2.20 2.67 -0.82; Si -2.24 2.67 -0.81; Ti -3.02 1.57 1.44; Ti 3.10 1.58 1.40; Ti 0.03 -0.20 3.79; Mo -1.10 -1.89 -3.20; Mo 1.15 2.05 -3.21; Ti 0.06 -3.65 1.59; Mo 0.01 -3.91 -0.94; N 0.03 3.31 2.57; N -2.97 -1.94 2.54; N 3.06 -1.94 2.55; Si 1.16 -3.21 -3.17; Si -3.34 -0.55 -3.25; Si 3.40 0.74 -3.18; Ti -1.48 2.42 3.79; Ti 1.54 2.42 3.78; Si -1.12 3.37 -3.19; Ti -2.98 -0.21 3.72; Si -4.48 -1.21 -1.16; Ti -4.49 -1.06 1.32; Si 4.57 1.28 -0.83; Ti 3.06 -0.20 3.72; Ti -1.47 -2.80 3.78; Ti -2.93 -3.71 1.42; Ti 1.56 -2.80 3.79; Mo -3.38 2.05 -3.19; N 3.04 3.28 2.60; N 0.03 1.53 5.02; N 4.55 0.67 2.57; N -1.46 -1.07 5.01; N 1.54 -1.07 5.01; Si 0.02 -1.21 -5.47; Si -3.36 -3.18 -3.19; Si 0.04 1.43 -5.47; Si 3.41 3.34 -3.16; Mo -2.24 0.11 -5.47; Mo 2.28 0.12 -5.47; Mo -4.49 -3.82 -0.98; N -2.97 1.53 5.01; N 3.03 1.53 5.00; N 0.05 -3.69 5.04; Ti 4.55 2.41 3.79; Si -2.22 -2.50 -5.48; Si 2.30 -2.49 -5.48; Ti -4.47 -2.81 3.72; Ti -1.48 0.64 6.26; Ti 1.54 0.64 6.25; Si -2.26 2.72 -5.45; Si 2.27 2.72 -5.46; Ti 0.03 -1.98 6.30; Mo 0.03 -3.80 -5.45; Mo -5.63 -1.88 -3.22; N -4.48 -1.08 4.97; N -2.97 -3.71 5.01; Ti 0.02 3.25 6.25; Ti -2.96 -1.97 6.20; Ti 3.03 -1.98 6.20; Si -4.51 -1.20 -5.47; Ti -6.00 -3.71 1.44; Si 4.55 1.43 -5.46; N 6.06 3.28 2.60; N 0.03 -0.24 7.47; Ti 3.04 3.26 6.28; Ti 4.55 0.66 6.21; Si -1.12 0.78 -7.72; Si 1.18 -0.51 -7.73; N -2.97 -0.23 7.39; N 1.53 2.37 7.46; N -1.49 2.38 7.47; N 3.02 -0.23 7.40; Mo -1.10 -1.82 -7.72; Mo -4.48 -3.81 -5.46; Mo 1.15 2.10 -7.71; N -1.47 -2.85 7.46; N 1.55 -2.85 7.46; Si 1.16 -3.13 -7.72; Si -3.36 -0.51 -7.73; Si 3.40 0.78 -7.73; Si -1.10 3.42 -7.73; N -5.97 -3.71 5.01; Mo -3.37 2.10 -7.72; Ti -1.51 -1.11 8.61; Ti 1.57 -1.11 8.61; Ti 0.02 1.50 8.70; Si -3.37 -3.13 -7.74; N 4.54 2.37 7.46; Si 3.43 3.42 -7.71; N -4.48 -2.87 7.40; Ti 3.05 1.48 8.57; Ti -3.01 1.47 8.61; Ti 6.04 3.26 6.30; Ti -4.49 -1.11 8.37; Ti 1.51 4.13 8.57; Ti -1.48 4.15 8.61; Mo -5.62 -1.82 -7.73; Si 0.05 1.49 -9.93; Si 0.03 -1.14 -10.00; Mo -2.24 0.16 -9.96; Mo 2.29 0.16 -10.00; Si -2.22 -2.44 -10.00; Si 2.26 2.77 -9.94; Si 2.31 -2.43 -10.05; Si -2.24 2.78 -9.99; Ti 4.55 4.13 8.67; Mo 0.06 -3.74 -9.96; Mo 0.03 -1.12 10.97; Si -2.16 0.24 10.83; Si 2.24 0.26 10.82; Si -4.49 -1.14 -10.05; Si 4.55 1.48 -10.00; Si 0.04 1.51 11.17; Si -2.21 -2.45 10.84; Si 2.26 -2.44 10.85; Mo -2.25 2.81 10.97; Si 0.05 4.05 10.82; Mo 2.29 2.81 10.99; Mo -4.48 -3.74 -10.00; Mo -4.49 -1.11 10.89; Si 4.51 1.53 10.84; Si 4.52 4.11 11.14"}, "run_times": ["relaxations with the learned potential PET-MAD, which propose the guest's sites, 3 runs (81 to 135 atoms): 103 to 273 s each on 16 vCPUs (AMD EPYC).", "r²SCAN relaxation, 15 runs (81 to 136 atoms): 51 to 337 s each on 8 vCPUs (AMD EPYC, Intel Xeon).", "r²SCAN single point, with a search for lower electronic states, in the DFT code, 5 runs (81 to 82 atoms): 231 to 462 s each on 8 vCPUs (AMD EPYC).", "PBEsol stresses of the perfect crystal, for its lattice, in the DFT code (3 atoms): 20 s on 16 vCPUs (AMD EPYC).", "PBEsol single point, with a search for lower electronic states, in the DFT code, 4 runs (81 to 82 atoms): 141 to 208 s each on 8 vCPUs (AMD EPYC, Intel Xeon).", "RPBE stresses of the perfect crystal, for its lattice, in the DFT code (3 atoms): 19 s on 16 vCPUs (AMD EPYC).", "RPBE single point, with a search for lower electronic states, in the DFT code, 4 runs (81 to 82 atoms): 186 to 212 s each on 8 vCPUs (AMD EPYC, Intel Xeon).", "r²SCAN single point, with a search for lower electronic states, in the DFT code, 10 runs (135 to 136 atoms): 32 to 167 s each on one H200.", "PBEsol single point, with a search for lower electronic states, in the DFT code, 5 runs (135 to 136 atoms): 19 to 61 s each on one H200.", "RPBE single point, with a search for lower electronic states, in the DFT code, 3 runs (136 atoms): 24 to 71 s each on one H200.", "RPBE single point, with a search for lower electronic states, in the DFT code, 5 runs (135 to 433 atoms): 21 to 44 s each on one H100.", "r²SCAN relaxation, 6 runs (135 to 136 atoms): 23 to 44 s each on one H200.", "rev-vdW-DF2 stresses of the perfect crystal, for its lattice, in the DFT code (3 atoms): 36 s on 16 vCPUs (Intel Xeon).", "rev-vdW-DF2 single point, with a search for lower electronic states, in the DFT code, 2 runs (81 to 82 atoms): 119 to 213 s each on 8 vCPUs (AMD EPYC, Intel Xeon).", "r²SCAN relaxation, 2 runs (433 atoms): 17 to 21 s each on one H100.", "r²SCAN single point, with a search for lower electronic states, in the DFT code, 3 runs (432 to 433 atoms): 51 to 92 s each on one H100.", "PBEsol single point, with a search for lower electronic states, in the DFT code, 3 runs (432 to 433 atoms): 25 to 34 s each on one H100.", "rev-vdW-DF2 single point, with a search for lower electronic states, in the DFT code, 3 runs (432 to 433 atoms): 28 to 34 s each on one H100."]}